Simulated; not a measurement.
{"formula": "ZrHI3", "space_group": "Ima2", "property": "electric field gradients and quadrupole couplings", "method": {"name": "r²SCAN+rVV10", "program": "dft", "known_error": "In our tests on 74 crystals, 83 quadrupole couplings of various elements lay typically 10% from the measured ones, and within 25% four times in five, though small ones can be far off."}, "notes": ["The gradients are for atoms at rest. Vzz is the tensor's principal value of largest size. A coupling is the size of eQVzz/h, for the isotope's tabulated quadrupole moment Q (Stone, IAEA, INDC(NDS)-0833, 2021). A site's number counts its element's sites in the structure's order.", "Spin–orbit coupling is left out, which can move the gradients at and beside I. In our tests it moved some heavy elements' by next to nothing, and Bi's in Bi₂Se₃ by over half.", "Our tests had no ²H.", "The remaining notes are on the crystal's structure and ground state.", "The gap of a halide in r²SCAN+rVV10 is typically 25 to 35% too narrow, by our tests.", "With spin–orbit coupling a gap in r²SCAN+rVV10 is usually too narrow, so it needn't be nearer the real one than the gap without."], "caution": "Some of these results are doubtful; see the notes after them.", "values": {"sites": {"Zr": {"Vzz_1e21_V_per_m2": 12.0, "asymmetry": 0.94, "isotope": "91Zr", "quadrupole_coupling_size_MHz": 51.2, "highest_NQR_line_MHz": 13.7}, "H": {"Vzz_1e21_V_per_m2": 0.99, "asymmetry": 0.17, "isotope": "2H", "quadrupole_coupling_size_MHz": 0.069, "highest_NQR_line_MHz": 0.054}, "I1": {"Vzz_1e21_V_per_m2": 16.6, "asymmetry": 0.9, "Vzz_axis": "towards a neighbouring Zr", "isotope": "127I", "quadrupole_coupling_size_MHz": 275, "highest_NQR_line_MHz": 74.1}, "I2": {"Vzz_1e21_V_per_m2": -28.6, "asymmetry": 0.27, "Vzz_axis": "at 74° to the line to its nearest atom, an H", "isotope": "127I", "quadrupole_coupling_size_MHz": 476, "highest_NQR_line_MHz": 141}}}, "structure": {"cell": {"a": 14.013, "b": 9.38, "c": 6.392}, "sites": [["Zr", "4b", 0.25, 0.1746, 0], ["H", "4b", 0.25, 0.167, 0.3008], ["I", "4b", 0.25, 0.6099, 0.5975], ["I", "8c", 0.1081, 0.1295, 0.6669]], "relaxed_in": "r²SCAN+rVV10", "starting_structure": "a calculated one from the Alexandria database"}, "ground_state": {"method": "r²SCAN+rVV10", "program": "dft", "energy_above_hull_meV_per_atom": 52, "magnetic_order": "none"}, "notes_on_the_results": {"notes": ["By Löwdin's projections, I1's p orbital along the axis of Vzz holds 1.64 electrons, and the two across it 1.82 each on average; I2's p orbital along the axis of Vzz holds 1.87 electrons, and the two across it 1.67 each on average. These counts move charge from anions to cations, so they compare only between sites with like neighbours, and to about 0.03 electron. In our tests such counts followed large changes of a gradient, but not always those of about 10%.", "Where the asymmetry is near 1, Vzz's sign and axis say little."]}, "run_times": {"this_property": ["r²SCAN+rVV10 single point with electric field gradients (10 atoms, 96 k-points): 47 s on 4 vCPUs (Intel Xeon).", "r²SCAN+rVV10 single point (10 atoms, 96 k-points): 46 s on 4 vCPUs (Intel Xeon).", "Together these used 6.2 vCPU-minutes."]}}